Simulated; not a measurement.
{"formula": "Mg2CoNpO6", "space_group": "R3", "property": "refractive index and optical absorption", "method": {"name": "r²SCAN+U by independent particles, moved to HSE06's gap, without excitons, local fields, phonons or spin–orbit coupling", "program": "dft", "known_error": "We have no test on magnets, and in our tests on 54 other crystals with direct gaps over 1.2 eV, it missed the refractive index measured below the gap by 3% on average."}, "notes": ["In a magnet one shift for all transitions is crude, and those within an ion's own shell, which colour many such crystals, are missing. With Np, spin–orbit coupling could lower the edge by anything from almost nothing to about 1.2 eV, and no value from this spectrum is corrected for that. If p, d or f levels of Np form a band edge, spin–orbit coupling mixes them, which can brighten a weak or forbidden transition, though not one that parity forbids. r²SCAN+U misplaces the f levels of Np, so the transitions from or to them are unreliable.", "Spin–orbit coupling, which is left out, splits a partly filled f shell, and may change the gap and this spectrum markedly.", "The onsets share the error of HSE06's gap. We have no test on such magnets, and in our tests on four magnetic dioxides of actinides HSE06 missed the measured gap by 0.3 eV on average.", "Coordinates of k are in the reciprocal axes of the conventional cell.", "The remaining notes are on the crystal's structure and ground state.", "A partly filled 5f shell has several states in r²SCAN, and a calculation can end in one that is up to 0.1 eV per atom above the lowest, with another gap and another ranking of the magnetic orders.", "The ground state's moments on neptunium are the spins alone, without the orbital moments that spin–orbit coupling brings. The real moments on neptunium, and their order, may be quite different, or they may vanish.", "r²SCAN puts the filled 5f levels of neptunium too high and the empty ones too low, so the real gap may be much wider than r²SCAN's, as it was by 1.5 to 2 eV in our tests of three dioxides.", "With spin–orbit coupling a gap in r²SCAN+U is usually too narrow, so it needn't be nearer the real one than the gap without.", "r²SCAN+U can choose the wrong magnetic order, or give one to a crystal that really has none."], "values": {"refractive_index_at_long_wavelengths": 2.14, "electronic_permittivity": 4.59, "refractive_index_at_589_nm": 2.24, "refractive_index_at_589_nm_by_polarisation": {"across c": 2.23, "along c": 2.25}, "birefringence_at_long_wavelengths": 0.01, "birefringence_at_589_nm": 0.016, "abbe_number": 15, "onset_of_direct_absorption_at_1_per_μm_eV": 3.41, "onset_above_band_gap_eV": 0.48, "onset_of_direct_absorption_at_10_per_μm_eV": 3.67, "direct_absorption_at_589_nm_per_μm": 0, "efficiency_of_an_ideal_solar_cell_0.5_μm_thick_by_direct_absorption_percent": 1.5}, "structure": {"cell": {"a": 5.276, "c": 14.198}, "sites": [["Mg", "3a", 0, 0, 0], ["Mg", "3a", 0, 0, 0.4938], ["Co", "3a", 0, 0, 0.2063], ["Np", "3a", 0, 0, 0.7001], ["O", "9b", 0.0312, 0.358, 0.7703], ["O", "9b", 0.0337, 0.6682, 0.2723]], "relaxed_in": "r²SCAN+U (U = 2.3 eV on Co)", "starting_structure": "a calculated one from the Alexandria database"}, "ground_state": {"method": "r²SCAN+U", "program": "dft", "energy_above_hull_meV_per_atom": 39, "magnetic_order": "ferromagnetic"}, "notes_on_the_results": {"notes": ["Every transition is moved up by 1.23 eV, which makes the least direct gap 3.29 eV, as in HSE06. The band gap in HSE06 is 2.92 eV, and without a phonon or the flip of a spin nothing is absorbed between the two.", "The transition across r²SCAN+U's least direct gap, at the zone-boundary point k = (0, 0, 1.5), is forbidden or nearly so: its Kane energy 2|p|²/m is under 0.01 eV. The first transition at that point whose mean Kane energy is 1 eV or more lies 2.80 eV higher.", "The polarisations' onsets lie close together: their spread, from where one reaches 1 per μm to where all do, is 0.05 eV.", "Up to 10 eV, the mean ε₂, smoothed by 0.1 eV, has 5 peaks, of which the lowest in energy and the most prominent are 3.2 at 3.8 eV, 4.0 at 4.9 eV, 4.8 at 5.8 eV and 4.6 at 6.4 eV.", "Sunlight (AM1.5G) offers 2.3 mA/cm² above the band gap of 2.92 eV, of which a film 500 nm thick on a mirror, with no reflection at its front, absorbs 0.6 by direct transitions. With only the radiative loss of a perfect absorber with that gap, a film's efficiency would be 1.5%."]}, "run_times": {"this_property": ["HSE06 single point, 2 runs (10 atoms, 4×4×4 k-mesh, spin-polarised): 43 to 71 s each on 16 vCPUs.", "PBEsol+U single point, 2 runs (10 atoms, 25 k-points, spin-polarised): 7 to 8 s each on 4 vCPUs (Intel Xeon).", "PBEsol+U search for the lowest filling of the orbitals (10 atoms, 25 k-points, spin-polarised, light settings): 87 s on 4 vCPUs (Intel Xeon).", "r²SCAN+U single point with independent-particle optics, 2 runs (10 atoms, 8×8×8 k-mesh, spin-polarised): 21 s (1 k-point for the optics, 32 empty bands) and 3.2 min (44 empty bands, k·p interpolation between the k-points) on 16 vCPUs (AMD EPYC).", "Together these used 94 vCPU-minutes."]}}